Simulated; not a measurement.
{"formula": "Na2AgGdBr6", "space_group": "C2", "property": "refractive index and optical absorption", "method": {"name": "r²SCAN+rVV10 by independent particles, moved to HSE06's gap, without excitons, local fields, phonons or spin–orbit coupling", "program": "dft", "known_error": "We have no test on magnets, and in our tests on 54 other crystals with direct gaps over 1.2 eV, it missed the refractive index measured below the gap by 3% on average."}, "notes": ["In a magnet one shift for all transitions is crude, and those within an ion's own shell, which colour many such crystals, are missing. r²SCAN+rVV10 misplaces the f levels of Gd, so the transitions from or to them are unreliable.", "The onsets rest on HSE06's gap, which is too narrow in such halides, and leave out excitons, which lower a real edge and so take back part of that error. In our tests on five, that gap lay from 1.5 eV under the measured edge of absorption to 0.3 above it.", "Coordinates of k are in the reciprocal axes of the conventional cell.", "The remaining notes are on the crystal's structure and ground state.", "The gap of a halide in r²SCAN+rVV10 is typically 25 to 35% too narrow, by our tests.", "r²SCAN+rVV10 can choose the wrong magnetic order, or give one to a crystal that really has none."], "caution": "The crystal's structure or ground state is in some doubt; see the notes after the results.", "values": {"refractive_index_at_long_wavelengths": 1.77, "electronic_permittivity": 3.14, "refractive_index_at_589_nm": 1.8, "refractive_index_at_589_nm_by_polarisation": {"nearly perpendicular to the ab plane": 1.79, "at 5° from a": 1.8, "along b": 1.81}, "birefringence_at_long_wavelengths": 0.019, "birefringence_at_589_nm": 0.021, "abbe_number": 39, "onset_of_direct_absorption_at_1_per_μm_eV": 4.54, "onset_above_band_gap_eV": 0.19, "onset_of_direct_absorption_at_10_per_μm_eV": 6.54, "direct_absorption_at_589_nm_per_μm": 0, "efficiency_of_an_ideal_solar_cell_0.5_μm_thick_by_direct_absorption_percent": 0.0}, "structure": {"cell": {"a": 7.114, "b": 12.34, "c": 7.184, "beta": 110.35}, "sites": [["Na", "2a", 0, 0, 0], ["Na", "2b", 0, 0.8382, 0.5], ["Ag", "2a", 0, 0.3354, 0], ["Gd", "2a", 0, 0.6665, 0], ["Br", "4c", 0.2444, 0.8278, 0.247], ["Br", "4c", 0.2442, 0.503, 0.2426], ["Br", "4c", 0.2438, 0.6702, 0.761]], "relaxed_in": "r²SCAN+rVV10", "starting_structure": "a calculated one, made by putting other elements into a structure from the Materials Project or the Crystallography Open Database and relaxing it with the learned potential PET-OMat"}, "ground_state": {"method": "r²SCAN+rVV10", "program": "dft", "energy_above_hull_meV_per_atom": 21, "magnetic_order": "ferromagnetic", "kind_of_order_is_decided_in_this_method": false}, "notes_on_the_results": {"notes": ["Every transition is moved up by 1.88 eV, which makes the least direct gap 4.44 eV, as in HSE06. The band gap in HSE06 is 4.35 eV, and without phonons nothing is absorbed between the two.", "The transition across r²SCAN+rVV10's least direct gap, at the zone-boundary point k = (0, 1, 0), is forbidden or nearly so: its Kane energy 2|p|²/m is under 0.01 eV. The first transition at that point whose mean Kane energy is 1 eV or more lies 2.71 eV higher.", "The polarisations' onsets lie close together: their spread, from where one reaches 1 per μm to where all do, is 0.08 eV.", "Up to 11 eV, the mean ε₂, smoothed by 0.1 eV, has peaks of 0.19 at 4.8 eV, 0.54 at 5.9 eV, 2.9 at 7.3 eV and 4.4 at 9.6 eV.", "The remaining notes are on the crystal's structure and ground state.", "The magnetic order is undecided, since the lowest states are too close to rank with confidence. The spins lie 7.1 Å or more apart and hardly couple, so they would be paramagnetic at all but the lowest temperatures."]}, "run_times": {"this_property": ["HSE06 single point with band energies (10 atoms, 3×3×3 k-mesh, bands at 7 k-points, spin-polarised): 31 s on 16 vCPUs (AMD EPYC).", "r²SCAN+rVV10 single point with independent-particle optics (10 atoms, 160 k-points, 80-point k-mesh for the optics, 117 bands, k·p interpolation between the k-points, spin-polarised): 52 s on 16 vCPUs (Intel Xeon).", "r²SCAN+rVV10 single point with independent-particle optics (10 atoms, 160 k-points, 1 k-point for the optics, 35 empty bands, spin-polarised): 70 s on 16 vCPUs (Intel Xeon).", "Together these used 41 vCPU-minutes."]}}